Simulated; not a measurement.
{"formula": "C8H18Cl2N6O4Pt", "space_group": "P-1", "property": "Bader charges", "method": {"name": "r²SCAN+rVV10, with Bader's analysis of the density", "program": "our DFT code", "known_error": "In our tests on over 100 crystals, our DFT code's and VASP's mean charges of an element differed by 0.01 e in the median, and by about 0.3 e at most, in perchlorates, where our DFT code's match a calculation with all the electrons."}, "notes": ["Sites are numbered by element in the order of the structure's list, and are given only where an element's atoms differ by 0.05 e or more.", "A Bader charge is not an oxidation state: in a salt it's usually smaller, and in an alloy it also counts how the atoms share the space.", "Our own script averages the atoms' charges, and gives any maximum of the density on a bond between two like atoms of a non-metal or metalloid to those atoms.", "The values leave out spin–orbit coupling.", "The remaining notes are on the crystal's structure and ground state.", "In a crystal of molecules, the gap in r²SCAN+rVV10 was typically 35 to 45% narrower than by G₀W₀ in our tests.", "With spin–orbit coupling a gap in r²SCAN+rVV10 is usually too narrow, so it needn't be nearer the real one than the gap without."], "values": {"mean_charges_e": {"Pt": 0.72, "C": 0.97, "O": -1.25, "N": -1.29, "H": 0.29, "Cl": -0.54}, "charges_of_unlike_sites_e": {"C1": 1.51, "C2": 0.33, "C3": 0.33, "C4": 1.73, "N1": -1.21, "N2": -1.36, "N3": -1.29, "H1": 0.06, "H2": 0.07, "H3": 0.07, "H4": 0.11, "H5": 0.09, "H6": 0.48, "H7": 0.64, "H8": 0.59, "H9": 0.54}, "mean_basin_volumes_Å3": {"Pt": 20.7, "C": 6.8, "O": 17.6, "N": 12.8, "H": 4.3, "Cl": 28.9}}, "structure": {"cell": {"a": 6.866, "b": 6.919, "c": 8.932, "alpha": 74.18, "beta": 73.01, "gamma": 63.19}, "sites": [["Pt", "1a", 0, 0, 0], ["C", "2i", 0.1263, 0.3016, 0.7105], ["C", "2i", 0.2635, 0.9394, 0.4299], ["C", "2i", 0.3277, 0.3156, 0.589], ["C", "2i", 0.4239, 0.0135, 0.7773], ["O", "2i", 0.0665, 0.5654, 0.2919], ["O", "2i", 0.4433, 0.6338, 0.1659], ["N", "2i", 0.1972, 0.1172, 0.82], ["N", "2i", 0.4545, 0.1624, 0.1364], ["N", "2i", 0.5038, 0.1099, 0.6367], ["H", "2i", 0.1659, 0.1162, 0.4069], ["H", "2i", 0.2012, 0.8568, 0.3787], ["H", "2i", 0.244, 0.8853, 0.5582], ["H", "2i", 0.3066, 0.3363, 0.4683], ["H", "2i", 0.3541, 0.4553, 0.6008], ["H", "2i", 0.2859, 0.2191, 0.1639], ["H", "2i", 0.3076, 0.6063, 0.1957], ["H", "2i", 0.4312, 0.5072, 0.8432], ["H", "2i", 0.4768, 0.7772, 0.9756], ["Cl", "2i", 0.075, 0.7309, 0.8612]], "relaxed_in": "r²SCAN+rVV10", "starting_structure": "a measured one from the Crystallography Open Database"}, "ground_state": {"method": "r²SCAN+rVV10", "program": "our DFT code", "energy_above_hull_meV_per_atom": 141, "magnetic_order": "none"}, "notes_on_the_results": {"notes": ["The remaining notes are on the crystal's structure and ground state.", "Its volume ends 8% smaller than in the measured structure from which it began. The calculation leaves out thermal and zero-point expansion."]}, "run_times": {"this_property": ["Our DFT code, r²SCAN+rVV10 single point with Bader charges (39 atoms, 120 k-points): 31 s on 16 vCPUs (AMD EPYC)."]}}